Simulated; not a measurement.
{"formula": "Na2CeYO4", "space_group": "P2/m", "property": "orbital make-up of the electronic states", "method": {"name": "r²SCAN+U (U = 1 eV on Ce), with Löwdin's projections of the states", "program": "dft", "known_error": "We haven't tested it with a U on an f shell, and without a U another choice of orbitals often changes a share by 10 to 60% of itself, and typically moves a centre by 0.1 eV, or by 0.3 for an early metal's d and 0.7 for a metal's p."}, "notes": ["The DFT code projects the states on free atoms' orbitals, made orthogonal by Löwdin's method, and our own script averages over energy, so counts and shares are approximate.", "A shell's centre is the mean energy of the middle 80% of its filled states, over all its element's atoms, and its marks are the means around their 10% and 90% points. Its count includes its share of the bonds, so a formally empty shell has one too.", "What a shell has below the lowest energy that is counted, as in the 2s bands of N, O and F, is left out, so its count can be short.", "Energies are from the valence-band top, and states are counted down to −12 eV. A shell may have gaps between its marks, so its centre is a mean and needn't be a level. Weight in a distant band can pull a mark far out, and the centre too.", "The U lowers the filled states of the shell that it acts on and raises the empty ones, so these figures depend on its size.", "The shares of the highest filled and the lowest empty state are means over any states that are degenerate with them. Those within 0.3 eV can differ, since a flatter band nearby can outweigh that state.", "The rest of the states lies in shells that aren't named, such as most elements' outer s, or in no orbital, as between the atoms. At the lowest empty state it is so large that the named shells are a poor description. Most metals' empty p shells aren't projected on, so their neighbours' counts and shares take in part of that weight.", "The d shells of Ce and Y are wide enough to take in part of the neighbours' states, so their weight in the filled states can be too high.", "These states are calculated without spin–orbit coupling, which would split Ce 4f.", "The remaining notes are on the crystal's structure and ground state.", "In our tests on UO₂, CeO₂ and CeF₃, the gap in r²SCAN+U was about 1 to 3 eV too narrow (against the measured gaps in Chen and Kaltsoyannis, J. Phys. Chem. C 126, 11426, 2022; Lukens et al., Chemical Science, 2023; and Itoh et al., Journal of Luminescence, 2009).", "r²SCAN+U can choose the wrong magnetic order, or give one to a crystal that really has none."], "caution": "The crystal's structure or ground state is in some doubt; see the notes after the results.", "structure": {"cell": {"a": 5.885, "b": 3.497, "c": 6.082, "beta": 110.22}, "sites": [["Na", "1a", 0, 0, 0], ["Na", "1f", 0, 0.5, 0.5], ["Ce", "1e", 0.5, 0.5, 0], ["Y", "1g", 0.5, 0, 0.5], ["O", "2m", 0.2825, 0, 0.7485], ["O", "2n", 0.2856, 0.5, 0.2712]], "relaxed_in": "r²SCAN+U (U = 1 eV on Ce)", "starting_structure": "a calculated one from the Alexandria database"}, "values": {"filled_shells": {"Ce 5d": {"electrons_per_atom": 1.3, "centre_eV": -4.86, "lower_mark_eV": -5.5, "upper_mark_eV": -3.9}, "Ce 4f": {"electrons_per_atom": 1.2, "centre_eV": -0.5, "lower_mark_eV": -3.8, "upper_mark_eV": 0.0}, "Y 4d": {"electrons_per_atom": 1.2, "centre_eV": -4.76, "lower_mark_eV": -5.4, "upper_mark_eV": -3.8}, "O 2p": {"electrons_per_atom": 5.0, "centre_eV": -4.26, "lower_mark_eV": -5.3, "upper_mark_eV": -3.4}}, "shares_within_0.3_eV_of_the_valence_band_top_percent": {"Ce 4f": 98, "O 2p": 1, "Y 4d": 1, "the rest": 1}, "shares_within_0.3_eV_of_the_conduction_band_bottom_percent": {"Ce 5d": 36, "Y 4d": 33, "O 2p": 13, "Ce 4f": 7, "the rest": 11}, "shares_of_the_highest_filled_state_percent": {"Ce 4f": 99}, "shares_of_the_lowest_empty_state_percent": {"Ce 5d": 23, "Y 4d": 22, "O 2p": 9, "the rest": 46}}, "ground_state": {"method": "r²SCAN+U", "program": "dft", "energy_above_hull_meV_per_atom": 37, "magnetic_order": "antiferromagnetic"}, "notes_on_the_results": {"notes": ["The remaining notes are on the crystal's structure and ground state.", "The electrons with a U may settle in several states, and this is the lowest that a search found in this cell."]}, "run_times": {"this_property": ["r²SCAN+U single point with density of states (16 atoms, 5×5×5 k-mesh, 10×10×10 k-mesh for the density of states, spin-polarised): 96 s on 16 vCPUs (Intel Xeon)."]}}